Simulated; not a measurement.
{"formula": "LiCuVO4", "space_group": "Imma", "property": "formation and cohesive energy", "units": {"formation energy": "eV per atom", "cohesive energy": "eV per atom"}, "notes": ["The measured volume is a single paper's, mostly at room temperature, and other papers' can differ from it by 1 or 2%.", "These energies are for 0 K, without zero-point motion, and without spin–orbit coupling unless their method names it.", "The starting structure is a measured one from the Crystallography Open Database, with 14 atoms in the primitive cell.", "The ground states with a U are in r²SCAN+U (U = 3 eV on Cu and 1 eV on V) and PBE+U (U = 2.4 eV on V).", "Each ground state has the lowest of a few collinear magnetic orders, which needn't be the real crystal's.", "A method without structure_from relaxed the crystal itself. Its time sums all of its runs on this crystal, with any search of magnetic orders. A method with structure_from starts from that ground state, whose runs its time leaves out, and so does one with relaxed_again_from, which then relaxes the crystal by its own method. Runs on elements and free atoms, which many crystals share, are mostly left out too. Machines differ, so like runs' times can differ severalfold. K-points are counted before symmetry."], "calculated": {"the local density approximation": [{"method": "LDA", "program": "dft", "notes": ["Its PAW files were made for PBE, and in tests two programs' LDA formation energies typically differed by 0.01 eV per atom, and by 0.02 in oxides."], "values": {"formation energy": -2.066}, "volume_above_measured_percent": -6.8, "magnetic_order": "antiferromagnetic", "vCPU_hours": 2.1, "longest_run": "LDA single point (28 atoms, 500 k-points, spin-polarised): 1.9 min on 16 vCPUs (Intel Xeon)"}], "GGAs": [{"method": "BLYP", "program": "dft", "caution": "Some of these results are doubtful; see the notes after them.", "values": {"formation energy": -1.968}, "volume_above_measured_percent": 23.8, "magnetic_order": "antiferromagnetic", "vCPU_hours": 1.7, "longest_run": "BLYP single point with band energies (28 atoms, 128 k-points, bands at 141 k-points, spin-polarised): 77 s on 16 vCPUs (AMD EPYC)", "notes_on_the_results": {"notes": ["Its relaxation moved far from the starting structure, so its bonding may differ from the real crystal's."]}}, {"method": "PBE", "program": "dft", "values": {"formation energy": -1.817}, "volume_above_measured_percent": 4.3, "magnetic_order": "antiferromagnetic", "vCPU_hours": 0.97, "longest_run": "PBE single point (28 atoms, 54 k-points, spin-polarised, light settings): 46 s on 4 vCPUs (AMD EPYC)"}, {"method": "PBEsol", "program": "dft", "values": {"formation energy": -1.851}, "volume_above_measured_percent": -2.0, "magnetic_order": "antiferromagnetic", "vCPU_hours": 0.88, "longest_run": "PBEsol single point with band energies (28 atoms, 192 k-points, bands at 131 k-points, spin-polarised): 52 s on 16 vCPUs (AMD EPYC)"}, {"method": "revPBE", "program": "dft", "caution": "Some of these results are doubtful; see the notes after them.", "values": {"formation energy": -1.704}, "volume_above_measured_percent": 24.2, "magnetic_order": "antiferromagnetic", "vCPU_hours": 1.9, "longest_run": "revPBE single point with band energies (28 atoms, 128 k-points, bands at 141 k-points, spin-polarised): 76 s on 16 vCPUs (AMD EPYC)", "notes_on_the_results": {"notes": ["Its relaxation moved far from the starting structure, so its bonding may differ from the real crystal's."]}}, {"method": "RPBE", "program": "dft", "caution": "Some of these results are doubtful; see the notes after them.", "values": {"formation energy": -1.708}, "volume_above_measured_percent": 29.1, "magnetic_order": "antiferromagnetic", "vCPU_hours": 2.0, "longest_run": "RPBE single point with band energies (28 atoms, 128 k-points, bands at 109 k-points, spin-polarised): 3.3 min on 16 vCPUs (Intel Xeon)", "notes_on_the_results": {"notes": ["Its relaxation moved far from the starting structure, so its bonding may differ from the real crystal's."]}}], "GGAs with dispersion forces": [{"method": "PBE+D3", "program": "dft", "values": {"formation energy": -1.822}, "volume_above_measured_percent": -0.8, "magnetic_order": "antiferromagnetic", "vCPU_hours": 0.99, "longest_run": "PBE+D3 single point (28 atoms, 54 k-points, spin-polarised, light settings): 44 s on 4 vCPUs (AMD EPYC)"}, {"method": "revPBE+D3", "program": "dft", "values": {"formation energy": -1.712}, "volume_above_measured_percent": -1.2, "magnetic_order": "antiferromagnetic", "vCPU_hours": 0.98, "longest_run": "revPBE+D3 single point with band energies (28 atoms, 192 k-points, bands at 132 k-points, spin-polarised): 54 s on 16 vCPUs (AMD EPYC)"}], "meta-GGAs": [{"method": "r²SCAN", "program": "dft", "values": {"formation energy": -2.03, "cohesive energy": 5.1}, "volume_above_measured_percent": -1.6, "magnetic_order": "antiferromagnetic", "vCPU_hours": 1.2, "longest_run": "r²SCAN single point with band energies (28 atoms, 192 k-points, bands at 80 k-points, spin-polarised): 53 s on 16 vCPUs (AMD EPYC)"}, {"method": "r²SCAN+D3", "program": "dft", "values": {"formation energy": -2.036}, "volume_above_measured_percent": -3.3, "magnetic_order": "antiferromagnetic", "vCPU_hours": 1.1, "longest_run": "r²SCAN+D3 single point with band energies (28 atoms, 192 k-points, bands at 154 k-points, spin-polarised): 64 s on 16 vCPUs (AMD EPYC)"}, {"method": "r²SCAN+D4", "program": "dft", "values": {"formation energy": -2.06}, "volume_above_measured_percent": -2.6, "magnetic_order": "antiferromagnetic", "vCPU_hours": 1.1, "longest_run": "r²SCAN+D4 single point with band energies (28 atoms, 192 k-points, bands at 80 k-points, spin-polarised): 37 s on 16 vCPUs (AMD EPYC)"}, {"method": "r²SCAN+rVV10", "program": "dft", "values": {"formation energy": -2.065, "cohesive energy": 5.22}, "volume_above_measured_percent": -3.0, "magnetic_order": "antiferromagnetic", "vCPU_hours": 1.4, "longest_run": "r²SCAN+rVV10 single point with band energies (28 atoms, 192 k-points, bands at 154 k-points, spin-polarised): 68 s on 16 vCPUs (AMD EPYC)"}], "functionals with a Hubbard U": [{"method": "PBE+U", "program": "dft", "is_fitted_to_such_measurements": true, "notes": ["The reference energies of O₂, F₂, Cl₂ and each metal with a U, and most values of U, were fitted to measured formation enthalpies, which may have included this crystal's."], "values": {"formation energy": -1.945}, "volume_above_measured_percent": 4.6, "magnetic_order": "antiferromagnetic", "vCPU_hours": 1.2, "longest_run": "PBE+U single point with band energies (28 atoms, 128 k-points, bands at 132 k-points, spin-polarised): 59 s on 16 vCPUs (AMD EPYC)"}, {"method": "r²SCAN+U", "program": "dft", "is_fitted_to_such_measurements": true, "notes": ["The reference energies of O₂, F₂, Cl₂ and each metal with a U, and most values of U, were fitted to measured formation enthalpies, which may have included this crystal's."], "values": {"formation energy": -1.969}, "volume_above_measured_percent": -1.3, "magnetic_order": "antiferromagnetic", "vCPU_hours": 1.6, "longest_run": "r²SCAN+U single point with band energies (28 atoms, 160 k-points, bands at 80 k-points, spin-polarised): 98 s on 16 vCPUs (AMD EPYC)"}], "hybrid functionals": [{"method": "B3LYP", "program": "dft", "values": {}, "volume_above_measured_percent": 4.8, "magnetic_order": "antiferromagnetic, undecided", "vCPU_hours": 7.2, "longest_run": "B3LYP relaxation (28 atoms, 32 k-points, spin-polarised, 8 steps): 8.1 min on 16 vCPUs (Intel Xeon)"}, {"method": "HSE06", "program": "dft", "values": {"formation energy": -1.933}, "volume_above_measured_percent": -0.1, "magnetic_order": "antiferromagnetic, undecided", "vCPU_hours": 6.5, "longest_run": "HSE06 single point (28 atoms, 32 k-points, spin-polarised): 8.1 min on 16 vCPUs (Intel Xeon)", "notes_on_the_results": {"notes": ["Its formation energy is from bcc Li (space group Im-3m), fcc Cu (space group Fm-3m), bcc V (space group Im-3m, ferromagnetic in the lowest state that our search found in HSE06, unlike the real metal; the moments lower it by about 35 meV per atom) and O₂ molecules."]}}, {"method": "HSE06+D3", "program": "dft", "values": {"formation energy": -1.912}, "volume_above_measured_percent": -4.5, "magnetic_order": "antiferromagnetic, undecided", "vCPU_hours": 4.9, "longest_run": "HSE06+D3 single point (28 atoms, 32 k-points, spin-polarised): 4.0 min on 16 vCPUs (AMD EPYC)", "notes_on_the_results": {"notes": ["Its formation energy is from bcc Li (space group Im-3m), fcc Cu (space group Fm-3m), bcc V (space group Im-3m, ferromagnetic in the lowest state that our search found in HSE06+D3, unlike the real metal; the moments lower it by about 35 meV per atom) and O₂ molecules."]}}, {"method": "HSEsol", "program": "dft", "values": {"formation energy": -1.976}, "volume_above_measured_percent": -3.9, "magnetic_order": "antiferromagnetic, undecided", "vCPU_hours": 15, "longest_run": "HSEsol relaxation (28 atoms, 32 k-points, spin-polarised, 6 steps): 27 min on 16 vCPUs (Intel Xeon)", "notes_on_the_results": {"notes": ["Its formation energy is from bcc Li (space group Im-3m), fcc Cu (space group Fm-3m), bcc V (space group Im-3m, ferromagnetic in the lowest state that our search found in HSEsol, unlike the real metal) and O₂ molecules."]}}, {"method": "PBE0", "program": "dft", "values": {}, "volume_above_measured_percent": -0.3, "magnetic_order": "antiferromagnetic, undecided", "vCPU_hours": 7.0, "longest_run": "PBE0 single point (28 atoms, 32 k-points, spin-polarised): 8.2 min on 16 vCPUs (Intel Xeon)"}, {"method": "r²SCAN0", "program": "dft", "values": {}, "volume_above_measured_percent": -3.2, "magnetic_order": "ferromagnetic", "vCPU_hours": 4.7, "longest_run": "r²SCAN0 single point (28 atoms, 32 k-points, spin-polarised): 4.2 min on 16 vCPUs (AMD EPYC)"}, {"method": "r²SCANh", "program": "dft", "values": {}, "volume_above_measured_percent": -2.1, "magnetic_order": "antiferromagnetic, undecided", "vCPU_hours": 5.5, "longest_run": "r²SCANh relaxation (28 atoms, 32 k-points, spin-polarised, 5 steps): 4.8 min on 16 vCPUs (Intel Xeon)"}]}}